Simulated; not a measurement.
{"series": "Metals at charge +2 in amorphous Hf₂Si₂O₅N₂", "what_changes": "the metal", "about": "These values are gathered from the members' own records, and the series may have further members that aren't given here. A pair of members is compared in the methods that have both. The methods disagree on it if two put it in opposite orders, each by more than any stated margin, and it's otherwise too close to tell if one is within that margin. Signs are counted likewise. A percentage is null where the mean size is within the margin. Agreement between methods doesn't show that they're right.", "quantities": [{"quantity": "the barrier to moving 10 Å from the lowest site, in eV", "methods_and_checks": ["Plane-wave PAW DFT, at Γ, as means over one to four periodic amorphous cells. The cells were quenched by a learned potential, or built by bond switching with an assumed chemistry and annealed by one, and then relaxed by DFT. r²SCAN found the structures. The other methods are single points at its lowest sites and its one or two highest tops, and may themselves prefer others. DD-PBE0 is PBE0 with 1/ε∞ of exact exchange. The guest is one added atom, and a charge is the whole cell's. The barriers missed their check, as singly charged ions' barriers in SiO₂ and As₂Se₃ were about a quarter too low, and most other films and charges are unchecked. Cells scatter by about 20%, and barriers over 2.8 eV are usually too high, as lower chains are missed."], "members": [{"member": "Be", "note": "Some have doubts on their state or path.", "r²SCAN": 2.62, "r²SCAN+rVV10": 2.62, "PBEsol": 2.43, "HSE06": 2.62, "DD-PBE0": 2.64}, {"member": "Mg", "r²SCAN": 2.53, "PBEsol": 2.45, "HSE06": 2.47, "DD-PBE0": 2.48}, {"member": "Ca", "r²SCAN": 3.0, "r²SCAN+rVV10": 3.0, "DD-PBE0": 2.98}, {"member": "V", "r²SCAN": 2.76, "r²SCAN+rVV10": 2.8, "PBEsol": 2.68}, {"member": "Cr", "note": "Some have doubts on their state or path.", "r²SCAN": 2.88, "r²SCAN+rVV10": 2.89, "DD-PBE0": 2.93}, {"member": "Mn", "note": "Some have doubts on their state or path.", "r²SCAN+rVV10": 2.4, "PBEsol": 2.36, "HSE06": 2.36}, {"member": "Fe", "note": "Some have doubts on their state or path.", "r²SCAN": 2.27, "r²SCAN+rVV10": 2.29, "PBEsol": 2.07, "DD-PBE0": 2.39}, {"member": "Co", "r²SCAN": 2.32, "HSE06": 2.39, "DD-PBE0": 2.43}, {"member": "Zn", "r²SCAN": 2.45, "r²SCAN+rVV10": 2.47, "PBEsol": 2.34, "HSE06": 2.36, "DD-PBE0": 2.39}, {"member": "Ge", "note": "Some have doubts on their state or path.", "r²SCAN": 3.22, "PBEsol": 2.94, "HSE06": 3.18, "DD-PBE0": 3.2}, {"member": "Sr", "note": "Some have doubts on their state or path.", "r²SCAN": 3.73, "r²SCAN+rVV10": 3.72, "HSE06": 3.65, "DD-PBE0": 3.66}, {"member": "Mo", "r²SCAN": 3.43, "PBEsol": 3.36, "HSE06": 3.54, "DD-PBE0": 3.55}, {"member": "Cd", "note": "Some have doubts on their state or path.", "r²SCAN": 2.98, "r²SCAN+rVV10": 2.96, "PBEsol": 2.88, "HSE06": 3.1, "DD-PBE0": 3.1}, {"member": "Sn", "r²SCAN": 3.73, "r²SCAN+rVV10": 3.7, "HSE06": 3.73, "DD-PBE0": 3.76}, {"member": "Ba", "note": "Some have doubts on their state or path.", "r²SCAN": 4.44, "PBEsol": 3.83, "HSE06": 4.38, "DD-PBE0": 4.4}, {"member": "Pb", "note": "Some have doubts on their state or path.", "r²SCAN": 4.35, "r²SCAN+rVV10": 4.32, "PBEsol": 3.83, "HSE06": 4.4}]}]}